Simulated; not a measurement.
{"formula": "Ca2TiSn2O8", "space_group": "C2/m", "property": "band gap under pressure", "method": {"name": "r²SCAN, from cells of slightly less and more volume with the shape and atoms relaxed, at 0 K", "program": "dft", "known_error": "In our tests of r²SCAN on nine mostly stiff crystals without moments, the gap's dE/d ln V was on average 1.0 eV from the measured one and its dE/dP 7 meV per GPa, though a soft crystal's error per GPa can be many times that."}, "notes": ["The slopes leave out spin–orbit coupling, which can change them.", "The remaining notes are on the crystal's structure and ground state.", "In a wide-gap oxide of Ti, V, Nb, Ta, Mo or W, the gap in r²SCAN is typically 0 to 15% below the measured edge of absorption, by our tests."], "caution": "Some of these results are doubtful; see the notes after them.", "values": {"gap_slope_with_pressure_meV_per_GPa": 27.2, "gap_slope_with_log_volume_eV": -3.34, "least_direct_gap_slope_with_log_volume_eV": null, "hydrostatic_bulk_modulus_GPa": 123}, "structure": {"cell": {"a": 11.23, "b": 6.349, "c": 5.152, "beta": 109.79}, "sites": [["Ca", "4i", 0.2783, 0, 0.8528], ["Ti", "2a", 0, 0, 0], ["Sn", "4h", 0, 0.2609, 0.5], ["O", "4i", 0.1, 0, 0.4041], ["O", "4i", 0.3892, 0, 0.5514], ["O", "8j", 0.1064, 0.2138, 0.9076]], "relaxed_in": "r²SCAN", "starting_structure": "a calculated one from the Open Quantum Materials Database"}, "ground_state": {"method": "r²SCAN", "program": "dft", "energy_above_hull_meV_per_atom": 63, "band_gap_eV": 3.05, "band_gap_with_spin_orbit_eV": 3.05, "magnetic_order": "none"}, "notes_on_the_results": {"notes": ["With 2% less and more volume (steps of 0.02 in ln V), and the shape and atoms relaxed, the pressure changes by +2.57 and −2.33 GPa, which is a bulk modulus of 123 GPa. Each 1% of volume changes a by 0.39%, b by 0.23% and c by 0.30%, and the angles too.", "The r²SCAN gap changes by +66 meV when squeezed and by −68 meV when stretched, so dE/d ln V is −3.34 eV and dE/dP is 27.2 meV per GPa.", "The least direct gap changes by +55 meV when squeezed and by −63 meV when stretched. Those make no single slope. The squeezed side alone gives a dE/d ln V of −2.74 eV and the stretched side −3.15, and neither counts as a result."]}, "run_times": {"this_property": ["r²SCAN relaxation in a fixed cell, 7 runs (13 atoms, 216 k-points): from 10 s (1 step) to 25 s (5 steps) on 16 vCPUs (AMD EPYC), summing to 1.7 min.", "r²SCAN single point with band energies, 3 runs (13 atoms, 60 k-points): from 16 s (bands at 66 k-points) to 18 s (bands at 67 k-points) on 4 vCPUs (AMD EPYC), summing to 52 s.", "Together these used 30 vCPU-minutes."]}}